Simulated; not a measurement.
{"formula": "KPuI4", "space_group": "Cmc2_1", "property": "magnetic ordering temperature, exchange couplings and magnons", "method": {"name": "r²SCAN+U (U = 1 eV on Pu) fit to collinear orders' energies, with a classical Monte Carlo", "program": "The DFT code and UppASD 6.0.2", "known_error": "Our tests had too few crystals with such spins to give its error."}, "notes": ["The couplings are from the energies of collinear orders, with the relaxed crystal held. 13 runs were made, in cells of up to 24 atoms. The k-meshes have 8 to 20 points.", "The Curie–Weiss temperature is much rougher than an ordering temperature, and can have the wrong sign where couplings compete.", "With the same couplings, quantum spins S would have mean-field and Curie–Weiss temperatures (S + 1)/S times as large as these classical ones.", "With a U the couplings and magnons may still be too strong. Classical spins order too low, which can hide that in the temperature.", "The remaining notes are on the crystal's structure and ground state.", "r²SCAN+U can choose the wrong magnetic order, or give one to a crystal that really has none."], "caution": "Some of these results are doubtful; see the notes after them.", "values": {"neel_temperature_K": null}, "structure": {"cell": {"a": 6.231, "b": 22.844, "c": 8.391}, "sites": [["K", "4a", 0, 0.1825, 0], ["Pu", "4a", 0, 0.4062, 0.0867], ["I", "4a", 0, 0.0924, 0.6114], ["I", "4a", 0, 0.2945, 0.2903], ["I", "4a", 0, 0.3364, 0.781], ["I", "4a", 0, 0.4717, 0.4242]], "relaxed_in": "r²SCAN+U (U = 1 eV on Pu)", "starting_structure": "a calculated one from the Alexandria database"}, "ground_state": {"method": "r²SCAN+U", "program": "dft", "energy_above_hull_meV_per_atom": 60, "magnetic_order": "antiferromagnetic"}, "notes_on_the_results": {"notes": ["Because of the f moments of Pu, none of the figures below is given as a value.", "They are fitted to E = −Σ J e·e over pairs of unit vectors, so a positive J favours parallel spins. There are 5 couplings, out to 8.8 Å, which take in those of longer bonds. Of the couplings, 1 is too small to tell from none, and taken as none. The fit misses the energies by 0.00 meV per spin, where those energies span 4.7 meV per spin. The spins are Pu 5.0 μB, by the orders' net moments. Spin–orbit coupling is left out, and the functional describes the f moments of Pu badly, so what follows may be far from the truth.", "The chief couplings in meV, each with the first atom's number of such neighbours and how their spins lie: Pu–Pu +1.12 (2 at 6.00 Å, parallel), −1.24 (2 at 6.23 Å, opposed), +0.03 (2 at 8.39 Å, parallel), +0.02 (4 at 8.65 Å, opposed).", "All of one atom's couplings add up to: Pu +4.70 meV. In such a sum each counts as positive where it favours this order. In the model, parallel spins lie 2.4 meV per spin above this order, with the structure held.", "In the model this order is stable against every small turn, so no spiral, canting or other order lies lower.", "In a classical Monte Carlo (UppASD) it orders at 7.6 K, against 18 K in mean field. In one direction its order has next to no stiffness, since its layers or chains are hardly coupled or since couplings cancel, and a lone layer or chain of such spins never quite orders. So the Monte Carlo's figure is only an estimate: the temperature at which the order spreads across the finite sample that was simulated, or across one of its layers. Whether and where the real crystal orders would depend on its anisotropy and on quantum fluctuations, which are left out. The Curie–Weiss temperature is −0.36 K for these classical spins.", "Magnons, by UppASD's linear spin-wave theory without anisotropy: their band is 2.8 meV wide, and long waves travel at 0.90 km/s in the fastest direction. The long waves' speed in the slowest direction couldn't be settled.", "The remaining notes are on the crystal's structure and ground state.", "The ground state's moments on plutonium are the spins alone, without the orbital moments that spin–orbit coupling brings. The real moments on plutonium, and their order, may be quite different, or they may vanish."]}, "run_times": {"this_property": ["r²SCAN+U single point, 7 runs (24 atoms, spin-polarised): from 55 s (12 k-points) to 4.4 min (8 k-points) on 16 vCPUs, summing to 17 min.", "r²SCAN+U single point, 6 runs (spin-polarised): from 4.2 min (12 atoms, 20 k-points) to 23 min (24 atoms, 10 k-points) on 4 vCPUs (Intel Xeon), summing to 71 min.", "UppASD, classical Heisenberg Monte Carlo temperature scan with the model's ground state and spin waves (4 spins and 20 couplings per cell, supercells of some thousands of spins): 72 s on 16 vCPUs (AMD EPYC).", "Together these used 9.6 vCPU-hours."]}}